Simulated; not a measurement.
{"material": "amorphous Ti₀.₆La₀.₄O₁.₃₁N₀.₃₃ on 4H-SiC", "family": "amorphous insulators on GaN and silicon carbide", "design": {"channel": "4H-SiC", "host": "Ti", "guest": "La", "share": 0.4, "nitrogen": 0.2}, "what": "one cell of amorphous Ti₀.₆La₀.₄O₁.₃₁N₀.₃₃", "formula": "La15Ti23N13O49", "method": "Quenched from the melt with the learned potential PET-MAD, which also gave the vibrations, and relaxed with its cell in r²SCAN (our DFT code). The gap with vibrations is from one snapshot, so its difference from the gap at rest is noisy. A gap is at Γ. It passes over one filled level for every 20 anions, and up to as many empty ones that are spread over fewer than ten atoms. The optical permittivity is from r²SCAN in VASP.", "check_against_measurements": {"summary": "Barriers for holes were compared with 18 photoemission values from three groups, mostly of simple oxides on GaN. A change of insulator within one group's values was 0.63 eV off, against 1.03 eV for predicting no change, but among the metal oxides alone it was hardly better than predicting no change. Barriers for electrons failed the same check (1.6 eV off, no better than no change), and oxynitrides, the interface's own dipole and the other properties are unchecked.", "properties": {"barrier for holes": {"bar": "missed, with an error in a change of 0.63 eV, where 0.5 was allowed and predicting no change gives 1.03", "least_change_taken_as_resolved": "0.65 eV"}}, "failed": {"barrier for electrons": "an error in a change of 1.63 eV, against a bar of 0.50 and 1.60 for predicting no change"}}, "known_limit": "Against 12 measured cases on GaN and SiC, ten of this method's conduction edges were within about 0.8 eV, as often high as low. MgO's was about 3 eV too low, and that of an oxide of Al and Ti 1.5 eV too high. So a change in the barrier for electrons between insulators was no better than predicting none.", "caveats": ["By our own rule, a cell is partly crystallised if its cations' strongest Bragg peak is over half a perfect crystal's. Glassy ones have 0.15 to 0.4 of it, and some lie between.", "The hybrid's gaps of these glasses can miss those of real films by about 2 eV either way. Silica's is 9.9 eV against a measured 8.9 (Afanas'ev and Stesmans, 2000), and MgO's barriers on GaN are 2.3 eV for holes and 0.1 for electrons, against a measured 1.2 and 2.8 (Supardan and colleagues, 2019)."], "quench_ps": 13.8, "partly_crystallised": false, "density_g_cm3": 4.541, "optical_permittivity_zz": 4.764, "gap_ev": {"r2scan": 2.872, "hse06": 3.784, "dielectric_dependent_pbe0": 4.202, "dielectric_dependent_pbe0_with_vibrations": 4.005}, "cations": {"La": {"anions_around": 6.6, "median_bond_angstrom": 2.478}, "Ti": {"anions_around": 5.043, "median_bond_angstrom": 1.918}}, "largest_force_left_ev_angstrom": 0.036, "structure_from_learned_potential": {"lattice_angstrom": [[11.425, 0.0, 0.0], [0.0, 11.425, 0.0], [0.0, 0.0, 11.425]], "sites_fractional": [["Ti", 0.5594, 0.7597, 0.3957], ["Ti", 0.219, 0.4005, 0.3094], ["O", 0.428, 0.6951, 0.2903], ["La", 0.84, 0.8447, 0.5451], ["La", 0.6478, 0.4885, 0.9912], ["O", 0.5726, 0.879, 0.2645], ["Ti", 0.3488, 0.2148, 0.4655], ["La", 0.3394, 0.4125, 0.0362], ["O", 0.9099, 0.1756, 0.055], ["O", 0.3614, 0.9714, 0.7192], ["Ti", 0.7004, 0.4712, 0.4274], ["N", 0.3796, 0.4514, 0.2516], ["O", 0.5288, 0.2806, 0.1196], ["La", 0.0879, 0.496, 0.566], ["O", 0.6186, 0.1348, 0.6075], ["O", 0.8543, 0.5098, 0.3701], ["N", 0.7797, 0.7057, 0.688], ["Ti", 0.5134, 0.3691, 0.2744], ["O", 0.2682, 0.2449, 0.3166], ["O", 0.2227, 0.5359, 0.9202], ["La", 0.1278, 0.7568, 0.3161], ["Ti", 0.1164, 0.7783, 0.6169], ["Ti", 0.2602, 0.0006, 0.5822], ["N", 0.1407, 0.4243, 0.1704], ["O", 0.6115, 0.8615, 0.5163], ["O", 0.4615, 0.6705, 0.5067], ["N", 0.9105, 0.3967, 0.1531], ["O", 0.7239, 0.3031, 0.3928], ["Ti", 0.9812, 0.4693, 0.2745], ["O", 0.1931, 0.1267, 0.4916], ["Ti", 0.3083, 0.9393, 0.874], ["O", 0.0437, 0.3647, 0.9458], ["La", 0.806, 0.2191, 0.561], ["O", 0.7111, 0.0686, 0.2404], ["La", 0.584, 0.0492, 0.4056], ["Ti", 0.0, 0.3419, 0.7908], ["Ti", 0.1422, 0.8388, 0.0306], ["Ti", 0.3988, 0.5722, 0.3858], ["O", 0.9417, 0.1353, 0.2869], ["La", 0.0354, 0.5697, 0.0178], ["O", 0.0123, 0.7721, 0.9753], ["O", 0.9675, 0.8953, 0.3688], ["Ti", 0.9874, 0.0266, 0.7524], ["Ti", 0.153, 0.237, 0.6218], ["La", 0.7873, 0.6594, 0.2185], ["Ti", 0.6763, 0.9329, 0.1425], ["O", 0.8928, 0.9912, 0.8813], ["O", 0.8135, 0.6209, 0.0113], ["O", 0.7193, 0.2809, 0.9521], ["N", 0.7168, 0.4431, 0.5865], ["O", 0.1814, 0.6475, 0.6885], ["O", 0.5153, 0.1101, 0.8384], ["O", 0.8896, 0.0355, 0.6376], ["N", 0.9344, 0.4791, 0.7468], ["N", 0.4941, 0.3503, 0.891], ["O", 0.0169, 0.866, 0.7094], ["O", 0.484, 0.234, 0.3758], ["Ti", 0.7842, 0.544, 0.7025], ["La", 0.5084, 0.4177, 0.6917], ["O", 0.1699, 0.9765, 0.9352], ["N", 0.6253, 0.8283, 0.023], ["Ti", 0.8624, 0.0012, 0.3059], ["O", 0.4015, 0.2392, 0.6461], ["N", 0.6803, 0.0587, 0.005], ["N", 0.2876, 0.7808, 0.8971], ["O", 0.993, 0.629, 0.224], ["Ti", 0.4787, 0.1047, 0.6741], ["O", 0.0678, 0.3936, 0.3897], ["O", 0.4678, 0.5697, 0.0298], ["O", 0.4222, 0.9524, 0.9869], ["O", 0.6504, 0.5382, 0.7962], ["O", 0.7859, 0.0247, 0.4444], ["O", 0.2492, 0.3417, 0.5266], ["O", 0.1489, 0.1891, 0.1117], ["O", 0.5237, 0.4595, 0.4266], ["O", 0.8176, 0.8743, 0.1869], ["O", 0.6482, 0.4564, 0.2238], ["O", 0.1314, 0.9126, 0.1759], ["La", 0.563, 0.7377, 0.6819], ["Ti", 0.038, 0.2946, 0.0879], ["O", 0.1416, 0.088, 0.7015], ["N", 0.678, 0.6601, 0.392], ["O", 0.0261, 0.6983, 0.515], ["N", 0.2071, 0.8656, 0.5163], ["La", 0.8167, 0.7927, 0.8913], ["O", 0.205, 0.712, 0.1136], ["Ti", 0.282, 0.6372, 0.8174], ["La", 0.7603, 0.2616, 0.1915], ["Ti", 0.5791, 0.9604, 0.9201], ["La", 0.4268, 0.7526, 0.0883], ["N", 0.4016, 0.057, 0.5138], ["O", 0.005, 0.2824, 0.6001], ["O", 0.6385, 0.8941, 0.7891], ["O", 0.158, 0.3472, 0.7407], ["La", 0.1392, 0.0876, 0.2806], ["O", 0.2368, 0.5601, 0.4031], ["O", 0.4171, 0.5928, 0.7483], ["Ti", 0.8217, 0.1355, 0.937], ["Ti", 0.5634, 0.226, 0.9581], ["O", 0.9088, 0.2005, 0.8012]]}, "structure_after_r2scan": {"lattice_angstrom": [[11.483, 0.042, 0.091], [0.042, 11.786, -0.157], [0.091, -0.157, 11.217]], "sites_fractional": [["Ti", 0.5458, 0.7474, 0.3694], ["Ti", 0.2241, 0.4137, 0.3018], ["O", 0.3897, 0.7151, 0.2926], ["La", 0.8511, 0.8486, 0.5542], ["La", 0.6604, 0.4914, 0.0139], ["O", 0.5737, 0.8699, 0.241], ["Ti", 0.367, 0.211, 0.4843], ["La", 0.3458, 0.4332, 0.0269], ["O", 0.9067, 0.187, 0.0495], ["O", 0.3415, 0.9815, 0.7277], ["Ti", 0.6797, 0.4696, 0.4164], ["N", 0.3792, 0.4627, 0.2394], ["O", 0.4648, 0.2618, 0.1139], ["La", 0.1168, 0.4901, 0.5911], ["O", 0.6325, 0.1058, 0.6048], ["O", 0.8314, 0.5313, 0.3678], ["N", 0.775, 0.7203, 0.712], ["Ti", 0.4778, 0.335, 0.2686], ["O", 0.2901, 0.2707, 0.3251], ["O", 0.2243, 0.5425, 0.9004], ["La", 0.1689, 0.739, 0.3191], ["Ti", 0.1252, 0.7741, 0.6179], ["Ti", 0.2596, 0.0017, 0.5825], ["N", 0.1459, 0.4272, 0.1588], ["O", 0.6448, 0.8293, 0.4814], ["O", 0.4659, 0.6782, 0.4982], ["N", 0.9172, 0.3746, 0.1901], ["O", 0.7399, 0.3178, 0.4231], ["Ti", 0.9693, 0.4774, 0.2989], ["O", 0.2091, 0.1261, 0.4863], ["Ti", 0.3039, 0.9455, 0.8819], ["O", 0.0003, 0.3913, 0.9519], ["La", 0.815, 0.1936, 0.5693], ["O", 0.7162, 0.0562, 0.2407], ["La", 0.5901, 0.0235, 0.4079], ["Ti", 0.9677, 0.3539, 0.7952], ["Ti", 0.1534, 0.8343, 0.0377], ["Ti", 0.4129, 0.563, 0.3755], ["O", 0.9649, 0.0932, 0.2854], ["La", 0.0457, 0.5785, 0.0296], ["O", 0.02, 0.7752, 0.9885], ["O", 0.9159, 0.8442, 0.3508], ["Ti", 0.0063, 0.0013, 0.7621], ["Ti", 0.1386, 0.2268, 0.619], ["La", 0.8091, 0.6966, 0.2414], ["Ti", 0.6743, 0.9401, 0.1179], ["O", 0.8964, 0.0099, 0.8818], ["O", 0.8205, 0.6324, 0.0394], ["O", 0.7033, 0.2853, 0.9973], ["N", 0.6807, 0.5172, 0.5751], ["O", 0.208, 0.6576, 0.6841], ["O", 0.5038, 0.1287, 0.8437], ["O", 0.9111, 0.0237, 0.6434], ["N", 0.9356, 0.4833, 0.7165], ["N", 0.5005, 0.3623, 0.8979], ["O", 0.0204, 0.8485, 0.7249], ["O", 0.4949, 0.2069, 0.3747], ["Ti", 0.7841, 0.5593, 0.6983], ["La", 0.5221, 0.4272, 0.6937], ["O", 0.16, 0.9716, 0.9392], ["N", 0.6232, 0.8437, 0.9881], ["Ti", 0.8629, 0.9833, 0.2946], ["O", 0.4442, 0.2402, 0.6325], ["N", 0.6748, 0.0644, 0.995], ["N", 0.2925, 0.789, 0.9082], ["O", 0.0037, 0.6215, 0.2372], ["Ti", 0.4938, 0.0907, 0.6774], ["O", 0.078, 0.4231, 0.3998], ["O", 0.4808, 0.5844, 0.0281], ["O", 0.419, 0.9689, 0.9915], ["O", 0.686, 0.5061, 0.8126], ["O", 0.797, 0.0197, 0.4434], ["O", 0.2511, 0.3264, 0.559], ["O", 0.1398, 0.1972, 0.1072], ["O", 0.5008, 0.4385, 0.4347], ["O", 0.8195, 0.8843, 0.14], ["O", 0.6215, 0.3916, 0.229], ["O", 0.1639, 0.9049, 0.1897], ["La", 0.5676, 0.7448, 0.6657], ["Ti", 0.0349, 0.3094, 0.0894], ["O", 0.1378, 0.0814, 0.6983], ["N", 0.6172, 0.6211, 0.3166], ["O", 0.0407, 0.6937, 0.5175], ["N", 0.2051, 0.8685, 0.5161], ["La", 0.8287, 0.7962, 0.9132], ["O", 0.2069, 0.7011, 0.1092], ["Ti", 0.2975, 0.6492, 0.8198], ["La", 0.7651, 0.249, 0.2129], ["Ti", 0.566, 0.9752, 0.9053], ["La", 0.4384, 0.7608, 0.0884], ["N", 0.4101, 0.0506, 0.5239], ["O", 0.0019, 0.2684, 0.569], ["O", 0.5724, 0.9337, 0.746], ["O", 0.1209, 0.3268, 0.7527], ["La", 0.1661, 0.0958, 0.2624], ["O", 0.2556, 0.5536, 0.4142], ["O", 0.4369, 0.6046, 0.7557], ["Ti", 0.8127, 0.1501, 0.9352], ["Ti", 0.5481, 0.2363, 0.9679], ["O", 0.8554, 0.2327, 0.7932]]}, "run_times": ["r²SCAN and HSE06 on the channel's crystal in our DFT code (8 atoms): 8 s on 16 vCPUs (Intel Xeon).", "melt, quench and vibrations of the glass with PET-MAD, 6 runs (100 atoms): 874 to 1,607 s each on 4 vCPUs (Intel Xeon).", "r²SCAN relaxation of the glass in our DFT code, 6 runs (100 atoms): 153 to 764 s each on 16 vCPUs (AMD EPYC, Intel Xeon).", "levels of the glass in our DFT code, once with HSE06 and twice with dielectric-dependent PBE0, 6 runs (100 atoms): 286 to 585 s each on 16 vCPUs (AMD EPYC, Intel Xeon).", "melt and quench of the insulator on the channel with PET-MAD, 10 runs (271 atoms): 593 to 1,262 s each on 16 vCPUs (AMD EPYC, Intel Xeon).", "r²SCAN relaxation of the stack in our DFT code, 10 runs (367 atoms): 201 to 1,029 s each on 16 vCPUs (AMD EPYC, Intel Xeon)."]}